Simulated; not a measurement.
{"formula": "Ba3FeSbO7", "space_group": "I4mm", "property": "Bader charges", "method": {"name": "r²SCAN+U (U = 2.5 eV on Fe), with Bader's analysis of the density", "program": "our DFT code", "known_error": "In our tests on over 100 crystals, our DFT code's and VASP's mean charges of an element differed by 0.01 e in the median, and by about 0.3 e at most, in perchlorates, where our DFT code's match a calculation with all the electrons."}, "notes": ["Sites are numbered by element in the order of the structure's list, and are given only where an element's atoms differ by 0.05 e or more.", "A Bader charge is not an oxidation state: in a salt it's usually smaller, and in an alloy it also counts how the atoms share the space.", "Our own script averages the atoms' charges, and gives any maximum of the density on a bond between two like atoms of a non-metal or metalloid to those atoms.", "The values leave out spin–orbit coupling.", "The remaining notes are on the crystal's structure and ground state.", "In our tests on oxides, the gap in r²SCAN with a U missed measured ones by 0.5 eV on average, and was about as often too wide as too narrow.", "r²SCAN+U can choose the wrong magnetic order, or give one to a crystal that really has none."], "structure": {"cell": {"a": 4.035, "c": 22.275}, "sites": [["Ba", "2a", 0, 0, 0], ["Ba", "2a", 0, 0, 0.1688], ["Ba", "2a", 0, 0, 0.37], ["Fe", "2a", 0, 0, 0.574], ["Sb", "2a", 0, 0, 0.777], ["O", "2a", 0, 0, 0.486], ["O", "2a", 0, 0, 0.6914], ["O", "2a", 0, 0, 0.8661], ["O", "4b", 0, 0.5, 0.0839], ["O", "4b", 0, 0.5, 0.2811]], "relaxed_in": "r²SCAN+U (U = 2.5 eV on Fe)", "starting_structure": "a calculated one, made by putting other elements into a structure from the Materials Project or the Crystallography Open Database and relaxing it with the learned potential PET-OMat"}, "values": {"mean_charges_e": {"Ba": 1.56, "Fe": 1.83, "Sb": 3.04, "O": -1.36}, "charges_of_unlike_sites_e": {"Ba1": 1.53, "Ba2": 1.59, "Ba3": 1.56, "O1": -1.39, "O2": -1.33, "O3": -1.36, "O4": -1.35, "O5": -1.38}, "mean_basin_volumes_Å3": {"Ba": 22.9, "Fe": 8.1, "Sb": 8.8, "O": 13.7}}, "ground_state": {"method": "r²SCAN+U", "program": "our DFT code", "energy_above_hull_meV_per_atom": 2, "magnetic_order": "antiferromagnetic"}, "run_times": {"this_property": ["Our DFT code, r²SCAN+U single point with Bader charges (24 atoms, 100 k-points, spin-polarised): 1.7 min on 16 vCPUs (AMD EPYC)."]}}